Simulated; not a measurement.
{"formula": "RuTa3S8", "space_group": "Imm2", "property": "Bader charges", "method": {"name": "r²SCAN+rVV10, with Bader's analysis of the density", "program": "our DFT code", "known_error": "In our tests on over 100 crystals, our DFT code's and VASP's mean charges of an element differed by 0.01 e in the median, and by about 0.3 e at most, in perchlorates, where our DFT code's match a calculation with all the electrons."}, "notes": ["Sites are numbered by element in the order of the structure's list, and are given only where an element's atoms differ by 0.05 e or more.", "A Bader charge is not an oxidation state: in a salt it's usually smaller, and in an alloy it also counts how the atoms share the space.", "Our own script averages the atoms' charges, and gives any maximum of the density on a bond between two like atoms of a non-metal or metalloid to those atoms.", "Electrons between the atoms, as in an electride, count as an atom's unless the density has a maximum there.", "The values leave out spin–orbit coupling.", "The remaining notes are on the crystal's structure and ground state.", "r²SCAN+rVV10 can give a metal moments that are too large, or that the real one lacks, and can choose the wrong order."], "structure": {"cell": {"a": 3.326, "b": 24.214, "c": 5.633}, "sites": [["Ru", "2a", 0, 0, 0], ["Ta", "2b", 0, 0.5, -0.0073], ["Ta", "4d", 0, 0.2503, 0.0081], ["S", "4d", 0, 0.0639, 0.3253], ["S", "4d", 0, 0.1849, 0.6748], ["S", "4d", 0, 0.3142, 0.6732], ["S", "4d", 0, 0.4397, 0.3386]], "relaxed_in": "r²SCAN+rVV10", "starting_structure": "a calculated one, made by putting other elements into a structure from the Materials Project or the Crystallography Open Database and relaxing it with the learned potential PET-OMat"}, "values": {"mean_charges_e": {"Ru": 0.63, "Ta": 1.88, "S": -0.78}, "charges_of_unlike_sites_e": {"Ta1": 1.96, "Ta2": 1.83, "S1": -0.73, "S2": -0.94, "S3": -0.94, "S4": -0.52}, "mean_basin_volumes_Å3": {"Ru": 13.9, "Ta": 12.3, "S": 22.0}}, "ground_state": {"method": "r²SCAN+rVV10", "program": "our DFT code", "energy_above_hull_meV_per_atom": 50, "magnetic_order": "antiferromagnetic"}, "run_times": {"this_property": ["Our DFT code, r²SCAN+rVV10 single point with Bader charges (24 atoms, 324 k-points, spin-polarised): 3.0 min on 16 vCPUs (AMD EPYC)."]}}